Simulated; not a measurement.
{"formula": "BiOI", "space_group": "P4/nmm", "property": "relaxed structure and ground state", "method": {"name": "LAK", "program": "VASP 6.6.1", "in_general": "The crystal is relaxed with density functional theory in VASP, a plane-wave PAW code, using LAK, a meta-GGA functional, with spin. DFT starts from a learned potential's guess (PET-MAD or PET-OMat) where that lies near the starting structure, and from the starting structure too where the guess goes far. A few collinear magnetic orders are tried wherever a moment survives, and the relaxation keeps the starting symmetry unless such an order lowers it. All this is at 0 K, for perfectly ordered crystals, without zero-point energy, spin–orbit coupling, a Hubbard U or long-range dispersion forces. VASP gives the energies, forces and stresses, and our own optimiser moves the atoms and the cell, with the stress corrected for the finite cutoff.", "caveats": ["Spin–orbit coupling, which is left out, may narrow this gap. In our tests on 266 insulators with bismuth, pooled over methods from PBE and r²SCAN to hybrids and G₀W₀, it took 0.45 eV off the gap in the median, and up to 1.7."]}, "structure": {"origin_choice": 2, "cell": {"a": 4.067, "c": 9.677}, "sites": [["Bi", "2c", 0.25, 0.25, 0.1268], ["O", "2a", 0.75, 0.25, 0], ["I", "2c", 0.25, 0.25, 0.6737]], "relaxed_in": "LAK", "starting_structure": "a measured one from the Crystallography Open Database", "before_relaxation": {"space_group": "P4/nmm", "origin_choice": 2, "cell": {"a": 3.994, "c": 9.155}, "sites": [["Bi", "2c", 0.25, 0.25, 0.1336], ["O", "2a", 0.75, 0.25, 0], ["I", "2c", 0.25, 0.25, 0.6659]]}}, "values": {"volume_Å3_per_atom": 26.68, "density_g_per_cm3": 7.3, "formation_energy_eV_per_atom": -0.998, "band_gap_eV": 1.86, "least_direct_gap_eV": 2.16, "magnetic_order": "none"}, "measured": ["Measured at 295 K: a = 3.994 Å and c = 9.155 Å (Kandanapitiye et al., Inorganic Chemistry, 2014; COD 4341500). The relaxed volume is 9.6% larger. In the measured cell, the relaxed fractional coordinates put every atom within 0.08 Å of its measured place."], "notes_on_the_results": {"notes": ["Relaxed BiOI: space group P4/nmm, 6 atoms in the primitive cell, 26.68 Å³ per atom, 7.30 g/cm³", "Neighbours: Bi has 4 O at 2.38 Å and 4 I at 3.46 Å [BiO₄I₄ square antiprism]. O has 4 Bi at 2.38 Å. I has 4 Bi at 3.46 Å. The shortest Bi–Bi distance is 3.78 Å.", "The strongest bonds, judged by their lengths, form layers, and the shortest contact between those is I–I at 4.42 Å.", "Formation energy: −0.998 eV per atom, from rhombohedral Bi (space group R-3m), O₂ molecules and solid I₂ (space group Cmce).", "Magnetism: no moments survive from a start with parallel spins.", "Band gap (LAK): 1.86 eV, indirect, from a point near k = (0.43, 0, 0.45) to Γ. The least direct gap is 2.16 eV, at Z. Spin–orbit coupling, which is left out, may narrow this gap. In our tests on 266 insulators with bismuth, pooled over methods from PBE and r²SCAN to hybrids and G₀W₀, it took 0.45 eV off the gap in the median, and up to 1.7. Here k is in the reciprocal axes of the conventional cell."]}, "run_times": {"this_calculation": ["VASP, LAK single point (6 atoms, 32 k-points, spin-polarised, light settings): 73 s on 4 vCPUs (AMD EPYC).", "The learned potential PET-OMat, finite-difference Hessian to precondition DFT's relaxation, 2 runs (6 atoms): 11 to 12 s each on 4 vCPUs (Intel Xeon).", "VASP, LAK relaxation, 2 runs (6 atoms): 3.3 min (32 k-points, 4 steps) and 4.9 min (128 k-points, 3 steps) on 4 vCPUs (AMD EPYC).", "VASP, LAK single point with band energies (6 atoms, 64 k-points, bands at 95 k-points): 3.1 min on 4 vCPUs (AMD EPYC).", "Together these used 52 vCPU-minutes."]}}